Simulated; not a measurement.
{"formula": "ScZr5Cu6", "space_group": "Immm", "property": "relaxed structure and formation energy", "method": {"name": "r²SCAN", "program": "dft", "known_error": "On alloys and other crystals with few anions or none in our tests, it missed measured formation enthalpies by 0.05 eV per atom and volumes by 1.5% on average. Its competing phases and elements may have used any of our builds. Put on one zero, their energies agreed within 0.13 meV per atom in nine of ten, but about one magnetic run in fifty ended in another state."}, "notes": ["A learned potential took the relaxation's first steps, and DFT finished it. No distortion of lower symmetry was looked for, except any that an order of spins or orbitals brings, so the crystal may be unstable against one.", "The hull is built from a list of measured and predicted phases of these elements, in the same method. Most of those were relaxed by a learned potential and then loosely by DFT, which in a few left the potential's cell as it was.", "In our tests the cohesive energies of 22 transition metals missed by 0.4 eV per atom on average, and a compound carries its elements' errors in proportion.", "The states at the Fermi level are averaged over about 0.1 eV.", "A label such as Zr1 counts that element's sites, in the structure's order.", "The formation energy is relative to hcp Sc (ferromagnetic in r²SCAN, unlike the real metal; the moments lower that metal by about 40 meV per Sc atom), ω-Zr (lower in r²SCAN than its usual form) and fcc Cu.", "Our list of phases has no other structure of this formula, so none was compared.", "r²SCAN can give a metal moments that are too large, or that the real one lacks, and can choose the wrong order."], "values": {"formation_energy_eV_per_atom": -0.142, "energy_above_hull_meV_per_atom": 39, "cohesive_energy_eV_per_atom": 4.8, "band_gap_eV": 0.0, "states_at_fermi_level_per_eV_per_atom": 0.6, "unenhanced_sommerfeld_coefficient_mJ_per_K2_per_mol_of_atoms": 1.41, "density_g_per_cm3": 7.08, "volume_Å3_per_atom": 17.25, "magnetic_order": "ferromagnetic", "kind_of_order_is_decided_in_this_method": true, "net_moment_μB_per_formula_unit": 3.76, "dimensions_of_bonding": 3, "is_polar": false, "nearest_neighbours_Å": {"Sc–Cu": 2.69, "Zr–Cu": 2.75}, "neighbours": {"Sc": "8 Cu (4 at 2.69 and 4 at 2.73 Å) and 6 Zr (2 at 3.29 and 4 at 3.33 Å)", "Zr1": "8 Cu (4 at 2.94 and 4 at 3.02 Å), 4 Zr at 3.10 Å and 2 Sc at 3.29 Å", "Zr2": "8 Cu (4 at 2.82 and 4 at 2.96 Å) and 6 Zr (2 at 3.10, 2 at 3.28 and 2 at 3.31 Å)", "Zr3": "8 Cu (4 at 2.75 and 4 at 2.76 Å), 4 Zr (2 at 3.28 and 2 at 3.31 Å) and 2 Sc at 3.33 Å", "Cu1": "2 Sc at 2.69 Å, 5 Cu (1 at 2.72 and 4 at 3.27 Å) and 6 Zr (2 at 2.76, 2 at 2.82 and 2 at 3.02 Å)", "Cu2": "1 Sc at 2.73 Å, 7 Zr at 2.75 to 2.96 Å and 5 Cu (1 at 2.94, 2 at 3.20 and 2 at 3.27 Å)"}, "lowest_mixture_of_other_formulas": [{"formula": "Zr7Cu10", "space_group": "Cmce", "share_of_atoms": 0.545, "formation_energy_eV_per_atom": -0.183, "structure_is_from": "the Materials Project"}, {"formula": "Zr2Cu", "space_group": "I4/mmm", "share_of_atoms": 0.288, "formation_energy_eV_per_atom": -0.128, "structure_is_from": "the Materials Project"}, {"formula": "ScCu", "space_group": "Pm-3m", "share_of_atoms": 0.167, "formation_energy_eV_per_atom": -0.27, "structure_is_from": "the Materials Project"}], "energy_above_that_mixture_meV_per_atom": 39}, "structure": {"cell": {"a": 4.638, "b": 6.583, "c": 13.557}, "sites": [["Sc", "2a", 0, 0, 0], ["Zr", "2d", 0.5, 0, 0.5], ["Zr", "4i", 0, 0, 0.3479], ["Zr", "4j", 0.5, 0, 0.1768], ["Cu", "4h", 0, 0.2932, 0.5], ["Cu", "8l", 0, 0.2229, 0.17]], "relaxed_in": "r²SCAN", "before_relaxation": {"source": "a calculated one from the Alexandria database", "space_group": "Immm", "cell": {"a": 4.62, "b": 6.599, "c": 13.77}, "sites": [["Sc", "2a", 0, 0, 0], ["Zr", "2d", 0.5, 0, 0.5], ["Zr", "4i", 0, 0, 0.3413], ["Zr", "4j", 0.5, 0, 0.1737], ["Cu", "4h", 0, 0.2807, 0.5], ["Cu", "8l", 0, 0.2335, 0.1655]]}}, "run_times": {"relaxation_and_ground_state": ["The learned potential PET-MAD, first guess at the structure, which DFT may not use (12 atoms): 12 s on 4 vCPUs (AMD EPYC).", "r²SCAN single point, 2 runs (12 atoms): 14 s (48 k-points, spin-polarised) and 19 s (240 k-points, light settings) on 4 vCPUs.", "r²SCAN single point, 16 runs (spin-polarised): from 8 s (12 atoms, 240 k-points, light settings) to 2.1 min (24 atoms, 144 k-points, light settings) on 16 vCPUs, summing to 14 min.", "r²SCAN relaxation, 5 runs (spin-polarised): from 25 s (12 atoms, 192 k-points, 6 steps) to 6.9 min (24 atoms, 288 k-points, 5 steps) on 16 vCPUs, summing to 12 min.", "r²SCAN single point with band energies (12 atoms, 576 k-points, bands at 171 k-points, spin-polarised): 35 s on 16 vCPUs (AMD EPYC).", "Together these used 7.1 vCPU-hours."]}}